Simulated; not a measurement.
{"material": "amorphous Sn₀.₈Ga₀.₂O₁.₉ on Si", "family": "amorphous insulators on silicon, germanium and other cubic channels", "design": {"channel": "Si", "host": "Sn", "guest": "Ga", "share": 0.2, "nitrogen": 0}, "what": "one cell of amorphous Sn₀.₈Ga₀.₂O₁.₉", "formula": "Ga8Sn32O76", "method": "Quenched from the melt with the learned potential PET-MAD, which also gave the vibrations, and relaxed with its cell in r²SCAN (our DFT code). The gap with vibrations is from one snapshot, so its difference from the gap at rest is noisy. A gap is at Γ. It passes over one filled level for every 20 anions, and up to as many empty ones that are spread over fewer than ten atoms. The optical permittivity is from r²SCAN in VASP.", "check_against_measurements": {"summary": "This method failed its check, against internal photoemission from one group on 12 channels and photoemission from seven groups on silicon. Between channels, a change in the insulator's conduction edge over the channel's valence edge was 0.68 eV off (root mean square), where 0.5 was allowed and predicting no change gives 0.70. A change of insulator was 0.69 eV off for electrons, against 0.64, and 0.87 for holes, against 0.92. Without silica, both were about twice as far off as predicting no change. Against internal photoemission, the conduction edges of insulators other than silica lay 0.5 eV too low on silicon, on average, and 0.5 eV too high on germanium. Barriers for holes were 0.7 eV too high on average, and Al₂O₃'s and HfO₂'s on silicon 0.9 to 2.3 eV too high. Nine of the alloy channels weren't compared, SiGe among them. The channel's gap, which the barrier for electrons subtracts, is unchecked, as are the density, the permittivity and the bonds.", "properties": {}}, "caveats": ["By our own rule, a cell is partly crystallised if its cations' strongest Bragg peak is over half a perfect crystal's. Glassy ones have 0.15 to 0.4 of it, and some lie between.", "The hybrid's gaps of these glasses can miss those of real films by about 2 eV either way. Silica's is 9.9 eV against a measured 8.9 (Afanas'ev and Stesmans, 2000)."], "quench_ps": 13.8, "partly_crystallised": false, "density_g_cm3": 6.058, "optical_permittivity_zz": 4.087, "gap_ev": {"r2scan": 1.45, "hse06": 2.466, "dielectric_dependent_pbe0": 3.146, "dielectric_dependent_pbe0_with_vibrations": 2.917}, "cations": {"Ga": {"anions_around": 4.625, "median_bond_angstrom": 1.903}, "Sn": {"anions_around": 5.719, "median_bond_angstrom": 2.066}}, "largest_force_left_ev_angstrom": 0.034, "structure_from_learned_potential": {"lattice_angstrom": [[11.547, 0.0, 0.0], [0.0, 11.547, 0.0], [0.0, 0.0, 11.547]], "sites_fractional": [["O", 0.1682, 0.0426, 0.2308], ["O", 0.1636, 0.1108, 0.7427], ["O", 0.0637, 0.9024, 0.6818], ["O", 0.358, 0.1695, 0.098], ["O", 0.6134, 0.95, 0.2177], ["O", 0.9041, 0.9726, 0.3806], ["O", 0.7525, 0.8252, 0.3207], ["Sn", 0.5513, 0.2212, 0.3737], ["O", 0.1801, 0.5739, 0.4109], ["O", 0.4229, 0.0327, 0.7806], ["O", 0.684, 0.0216, 0.6441], ["O", 0.243, 0.7746, 0.5922], ["O", 0.9904, 0.1863, 0.3373], ["O", 0.7838, 0.818, 0.7303], ["Sn", 0.9216, 0.7986, 0.3653], ["O", 0.0135, 0.2981, 0.6526], ["Sn", 0.0964, 0.2665, 0.8035], ["Sn", 0.0072, 0.1981, 0.5131], ["O", 0.8919, 0.4603, 0.3412], ["O", 0.7564, 0.0473, 0.8664], ["O", 0.9344, 0.2272, 0.8494], ["Sn", 0.0429, 0.343, 0.2813], ["Sn", 0.1237, 0.9312, 0.8411], ["Sn", 0.8309, 0.6535, 0.6563], ["Sn", 0.9844, 0.0458, 0.2355], ["O", 0.7482, 0.4134, 0.8593], ["Sn", 0.2719, 0.4252, 0.9228], ["O", 0.543, 0.3853, 0.0363], ["O", 0.4986, 0.7837, 0.8622], ["Ga", 0.1432, 0.6152, 0.2652], ["Sn", 0.4752, 0.0409, 0.1604], ["Sn", 0.5136, 0.9903, 0.6339], ["O", 0.0097, 0.664, 0.6944], ["O", 0.5438, 0.6748, 0.1996], ["O", 0.973, 0.6108, 0.0346], ["O", 0.7547, 0.4306, 0.1112], ["Ga", 0.7568, 0.143, 0.554], ["O", 0.1896, 0.2608, 0.2258], ["O", 0.2812, 0.8305, 0.8389], ["O", 0.3109, 0.4335, 0.0871], ["Sn", 0.4239, 0.326, 0.1551], ["O", 0.7425, 0.2397, 0.6873], ["Ga", 0.8867, 0.1158, 0.9533], ["O", 0.1102, 0.342, 0.4413], ["O", 0.009, 0.4371, 0.8251], ["Ga", 0.3932, 0.7537, 0.543], ["O", 0.0081, 0.1083, 0.0696], ["O", 0.3922, 0.9051, 0.0954], ["O", 0.224, 0.0167, 0.957], ["Sn", 0.7668, 0.2624, 0.1686], ["Sn", 0.8416, 0.9784, 0.7337], ["Sn", 0.1081, 0.66, 0.5508], ["Ga", 0.5866, 0.275, 0.67], ["O", 0.6329, 0.5564, 0.4642], ["O", 0.8463, 0.2626, 0.4862], ["O", 0.0799, 0.4866, 0.1962], ["O", 0.9011, 0.0721, 0.5976], ["Sn", 0.6822, 0.7243, 0.8619], ["O", 0.959, 0.8815, 0.1786], ["O", 0.5625, 0.1982, 0.1931], ["Sn", 0.1683, 0.9299, 0.5509], ["Sn", 0.4046, 0.9326, 0.9266], ["O", 0.6935, 0.3208, 0.3135], ["O", 0.963, 0.9953, 0.8638], ["O", 0.2697, 0.3183, 0.7703], ["O", 0.3978, 0.717, 0.3918], ["Sn", 0.7614, 0.4133, 0.4507], ["Ga", 0.5479, 0.5528, 0.6096], ["O", 0.3914, 0.2939, 0.3297], ["O", 0.4146, 0.5134, 0.871], ["O", 0.8418, 0.6319, 0.8338], ["O", 0.9053, 0.6865, 0.5002], ["O", 0.6136, 0.5882, 0.9501], ["Sn", 0.4922, 0.5846, 0.3552], ["O", 0.4849, 0.1629, 0.6091], ["Ga", 0.7388, 0.9936, 0.3201], ["O", 0.9307, 0.3266, 0.1518], ["Sn", 0.3594, 0.6728, 0.8193], ["O", 0.6572, 0.6397, 0.6999], ["O", 0.7599, 0.637, 0.1682], ["Sn", 0.8602, 0.3589, 0.7473], ["O", 0.1632, 0.2838, 0.9663], ["O", 0.5154, 0.4595, 0.241], ["O", 0.7533, 0.1978, 0.0123], ["O", 0.983, 0.6749, 0.2577], ["O", 0.5403, 0.4247, 0.6998], ["Sn", 0.2631, 0.158, 0.3548], ["O", 0.5533, 0.2505, 0.8342], ["O", 0.6628, 0.0909, 0.4254], ["Sn", 0.6184, 0.5334, 0.1157], ["O", 0.1956, 0.7167, 0.1599], ["Sn", 0.0179, 0.6084, 0.8622], ["O", 0.4176, 0.0734, 0.334], ["O", 0.6147, 0.3136, 0.5099], ["O", 0.1376, 0.0823, 0.4693], ["O", 0.2024, 0.5829, 0.8775], ["O", 0.5342, 0.0435, 0.989], ["Sn", 0.2545, 0.4266, 0.5078], ["Sn", 0.0457, 0.7611, 0.0942], ["Sn", 0.8966, 0.5216, 0.1701], ["Sn", 0.3186, 0.159, 0.6783], ["O", 0.708, 0.8205, 0.0024], ["Ga", 0.6357, 0.1405, 0.9162], ["O", 0.4163, 0.4866, 0.4845], ["O", 0.5203, 0.8427, 0.5627], ["O", 0.2884, 0.2519, 0.5286], ["O", 0.8233, 0.4767, 0.6098], ["O", 0.4195, 0.6429, 0.6588], ["O", 0.3248, 0.0057, 0.5783], ["Sn", 0.6713, 0.7916, 0.1671], ["Sn", 0.1847, 0.1437, 0.0785], ["O", 0.8113, 0.0948, 0.214], ["O", 0.1859, 0.5232, 0.6285], ["Sn", 0.5805, 0.4279, 0.8715], ["O", 0.06, 0.7838, 0.9223], ["O", 0.0855, 0.8115, 0.4438]]}, "structure_after_r2scan": {"lattice_angstrom": [[11.227, -0.088, 0.143], [-0.088, 11.602, -0.093], [0.143, -0.093, 11.73]], "sites_fractional": [["O", 0.1641, 0.0425, 0.2185], ["O", 0.167, 0.1153, 0.752], ["O", 0.0598, 0.9105, 0.6804], ["O", 0.3591, 0.1697, 0.0957], ["O", 0.6093, 0.9456, 0.2185], ["O", 0.8985, 0.9739, 0.3772], ["O", 0.7454, 0.8211, 0.325], ["Sn", 0.5476, 0.2229, 0.3749], ["O", 0.1787, 0.575, 0.4077], ["O", 0.433, 0.0311, 0.7845], ["O", 0.6941, 0.0101, 0.6312], ["O", 0.2375, 0.7751, 0.5888], ["O", 0.0022, 0.1819, 0.3355], ["O", 0.7876, 0.8176, 0.7369], ["Sn", 0.9197, 0.8003, 0.3659], ["O", 0.0224, 0.3003, 0.6489], ["Sn", 0.0995, 0.2734, 0.8025], ["Sn", 0.0149, 0.1997, 0.5102], ["O", 0.8978, 0.4597, 0.3431], ["O", 0.7511, 0.0533, 0.8529], ["O", 0.9334, 0.2264, 0.8424], ["Sn", 0.0427, 0.3439, 0.2806], ["Sn", 0.1228, 0.9302, 0.8389], ["Sn", 0.8303, 0.6538, 0.66], ["Sn", 0.9771, 0.0458, 0.2288], ["O", 0.7475, 0.4052, 0.8583], ["Sn", 0.2687, 0.4298, 0.9326], ["O", 0.5396, 0.3829, 0.0358], ["O", 0.5003, 0.7818, 0.8678], ["Ga", 0.1472, 0.6175, 0.2643], ["Sn", 0.4753, 0.0396, 0.1576], ["Sn", 0.5165, 0.9862, 0.6349], ["O", 0.0106, 0.6693, 0.6968], ["O", 0.539, 0.6715, 0.1996], ["O", 0.9735, 0.6086, 0.0349], ["O", 0.7546, 0.4281, 0.113], ["Ga", 0.7605, 0.1387, 0.5501], ["O", 0.1902, 0.2632, 0.2123], ["O", 0.2818, 0.8313, 0.8331], ["O", 0.3107, 0.4409, 0.0928], ["Sn", 0.4173, 0.3266, 0.1583], ["O", 0.743, 0.2378, 0.6804], ["Ga", 0.8832, 0.1167, 0.9468], ["O", 0.1282, 0.3314, 0.4306], ["O", 0.0094, 0.4395, 0.8232], ["Ga", 0.3928, 0.7484, 0.5474], ["O", 0.0019, 0.1055, 0.0642], ["O", 0.388, 0.9045, 0.0922], ["O", 0.2252, 0.0155, 0.9539], ["Sn", 0.7595, 0.2599, 0.1671], ["Sn", 0.8476, 0.9789, 0.7276], ["Sn", 0.1019, 0.6607, 0.5449], ["Ga", 0.5864, 0.2783, 0.6686], ["O", 0.6412, 0.5576, 0.4657], ["O", 0.8508, 0.2621, 0.4829], ["O", 0.082, 0.487, 0.1956], ["O", 0.9109, 0.075, 0.5936], ["Sn", 0.6827, 0.7256, 0.8668], ["O", 0.9558, 0.8789, 0.1775], ["O", 0.5635, 0.1997, 0.195], ["Sn", 0.1698, 0.9309, 0.5483], ["Sn", 0.4044, 0.9335, 0.9266], ["O", 0.6944, 0.3214, 0.3164], ["O", 0.9596, 0.9933, 0.8636], ["O", 0.2745, 0.3287, 0.7823], ["O", 0.4046, 0.7158, 0.3972], ["Sn", 0.7633, 0.4118, 0.4531], ["Ga", 0.5456, 0.5503, 0.6096], ["O", 0.3831, 0.2927, 0.3338], ["O", 0.4148, 0.518, 0.8762], ["O", 0.838, 0.6297, 0.8359], ["O", 0.9077, 0.69, 0.5035], ["O", 0.6174, 0.5863, 0.9535], ["Sn", 0.5002, 0.5848, 0.3576], ["O", 0.4927, 0.1574, 0.6112], ["Ga", 0.7312, 0.9913, 0.3227], ["O", 0.9299, 0.3214, 0.1552], ["Sn", 0.3586, 0.673, 0.822], ["O", 0.6536, 0.6394, 0.7026], ["O", 0.7602, 0.6338, 0.1731], ["Sn", 0.8625, 0.3583, 0.7422], ["O", 0.1563, 0.2868, 0.9688], ["O", 0.5138, 0.4574, 0.2436], ["O", 0.7495, 0.1939, 0.0122], ["O", 0.9833, 0.6759, 0.2598], ["O", 0.5411, 0.4262, 0.7018], ["Sn", 0.2518, 0.1547, 0.336], ["O", 0.5457, 0.2525, 0.832], ["O", 0.6561, 0.0923, 0.4266], ["Sn", 0.6165, 0.531, 0.1142], ["O", 0.1999, 0.7164, 0.1564], ["Sn", 0.0154, 0.6107, 0.862], ["O", 0.4106, 0.0728, 0.3266], ["O", 0.6092, 0.3181, 0.51], ["O", 0.149, 0.084, 0.4679], ["O", 0.2004, 0.5854, 0.8835], ["O", 0.5359, 0.0439, 0.9895], ["Sn", 0.2569, 0.4252, 0.5151], ["Sn", 0.0475, 0.7595, 0.0939], ["Sn", 0.8987, 0.5198, 0.1722], ["Sn", 0.325, 0.1612, 0.6853], ["O", 0.7127, 0.8169, 0.0087], ["Ga", 0.6309, 0.1455, 0.9101], ["O", 0.4209, 0.4909, 0.4878], ["O", 0.5237, 0.8359, 0.5709], ["O", 0.2933, 0.2632, 0.5552], ["O", 0.8268, 0.4765, 0.6105], ["O", 0.4126, 0.6394, 0.6621], ["O", 0.327, 0.004, 0.5891], ["Sn", 0.672, 0.7881, 0.17], ["Sn", 0.1811, 0.1454, 0.0693], ["O", 0.8038, 0.0955, 0.2172], ["O", 0.1736, 0.525, 0.6232], ["Sn", 0.5771, 0.4289, 0.8717], ["O", 0.0582, 0.7852, 0.9244], ["O", 0.0865, 0.8187, 0.4386]]}, "run_times": ["r²SCAN and HSE06 on the channel's crystal in our DFT code (8 atoms): 26 s on 16 vCPUs (Intel Xeon).", "melt, quench and vibrations of the glass with PET-MAD, 6 runs (116 atoms): 1,945 to 2,359 s each on 4 vCPUs (AMD EPYC, Intel Xeon).", "r²SCAN relaxation of the glass in our DFT code, 6 runs (116 atoms): 123 to 520 s each on 16 vCPUs (AMD EPYC, Intel Xeon).", "levels of the glass in our DFT code, once with HSE06 and twice with dielectric-dependent PBE0, 6 runs (116 atoms): 634 to 884 s each on 16 vCPUs (Intel Xeon).", "melt and quench of the insulator on the channel with PET-MAD, 10 runs (220 atoms): 538 to 1,325 s each on 16 vCPUs (AMD EPYC, Intel Xeon).", "r²SCAN relaxation of the stack in our DFT code, 10 runs (220 atoms): 168 to 355 s each on 16 vCPUs (AMD EPYC, Intel Xeon)."]}